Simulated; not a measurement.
{"reaction": "[Zn(H₂O)₆]²⁺ + C₇H₄O₃²⁻ ⇌ [Zn(C₇H₄O₃)(H₂O)₄] + 2 H₂O", "what": "Binding of C₇H₄O₃²⁻, to give Zn(II) with 1 × salicylate, at a net charge of 0", "ligand": {"name": "salicylate", "as_a_neutral_molecule": "C₇H₆O₃", "SMILES_without_its_movable_protons,_and_with_its_donors_numbered": "[O-:1]c1ccccc1C([O-:2])=[O:3]"}, "about": "An equilibrium in water at 25 °C and infinite dilution, of the sort that decides what wet etches, cleans and polishes dissolve and keep in solution. A complex here has one central atom, and is given in its lowest form found, with whatever number of bound waters that has. Ions and ligands are crossed to fill series, so many of these species would really precipitate, polymerise or react further, or form too slowly to be seen, and none of that is considered.", "series": ["Binding of C₇H₄O₃²⁻, to give M(II) with 1 × salicylate, at a net charge of 0", "Binding of L, with a charge of −2, to give Zn(II) with 1 × L, at a net charge of 0", "Binding of C₇H₄O₃²⁻, to give Zn(II) with n × salicylate, at a net charge of +2 − 2n"], "method": {"solvent": "There are two models of the water, both inside a continuum. The fuller one gives each solute 12 explicit outer waters, beyond any that are bound to its centre. The other has no outer waters. The continuum has no hydrogen bonds, and hydrates small or highly charged ions too weakly, so without outer waters a reaction that neutralises charge is often too favourable by many powers of ten.", "structures": "The learned potential OrbMol-v2, with a cheap continuum and corrections from DFT, searched the number of bound waters, the donors, the protons' places, the shape and the conformation. The lowest forms were then relaxed in B3LYP-D4 by PySCF, in C-PCM water with SMD's radii, with def2-SVP on H to F, def2-TZVP on heavier atoms (less the main groups' f functions), and diffuse functions on N, chalcogens and halogens. They were ranked by their free energy in ωB97M-V, the main method, less 8 kJ/mol for each bound water, which is our estimate of its gain from outer waters. The lowest was given outer waters, as were any close second and any likely form with one or two more bound waters, which may last only among outer ones. The lowest of those was then taken, by that method and the potential's vibrations, or by DFT's own where those were in doubt. It's used in every method. The model with no outer waters uses the form from which that cluster was begun, which needn't be its own lowest. Except under its clusters, a species is described below as it is with no outer waters.", "outer_waters": "The learned potential searched about 250 arrangements of the outer waters on that form, and B3LYP-D4 relaxed the whole of the likeliest cluster in which the solute keeps its protons and ligands. Its vibrations are from one-sided differences of DFT's forces, less the potential's estimate of their anharmonic error. A solute X has the chemical potential of X(H₂O)₁₂, less that of (H₂O)₁₂ at a twelfth of the liquid's concentration. One minimum so stands for the liquid's many arrangements. Bound waters may come off as it relaxes, which leaves more than 12 outer ones, and those further ones are subtracted at water's own chemical potential. The solute's conformation isn't searched again among the waters, so it may keep an inner hydrogen bond that they would really open. A free ligand, or an ion with only water's ligands, usually has the mean of two or three independent searches. Any CCSD(T) value with outer waters is ωB97M-V's, plus what CCSD(T) changes in the reaction without them, in which each proton is for this counted as H₃O⁺ less H₂O. There is none if a species has another form among the waters.", "free_energies": "All methods share the terms for nuclear motion: a rigid rotor with B3LYP-D4's unscaled harmonic vibrations, from differences of its forces, with Grimme's free-rotor entropy for modes under about 100 cm⁻¹. Small imaginary wavenumbers, which waters' nearly free turns often give, count as real. The terms include the spin's multiplicity and the symmetry number, which for a complex and its clusters is that of its donors on the nearest ideal polyhedron, halved if it's chiral and its ligand isn't. A linear complex has the whole molecule's, if that is larger. Other forms, conformers and orbital degeneracy aren't counted. Solutes are at 1 mol/L, and water is the pure liquid.", "energies": "Final energies are single points by PySCF, in the def2-TZVPD basis with density fitting, in SMD's continuum of water at 25 °C, with SMD18's radii for Br and I and at least 2 Å for each metal. Elements past Kr have def2's scalar-relativistic core potentials, and there is no other relativity, no spin–orbit coupling and no counterpoise correction. The second continuum is C-PCM, with 1.2 times the van der Waals radii (1.32 Å for H, and at least 2.4 Å for metals) and no surface tensions. The values in a vacuum are on the same structures. There most ions with two or more negative charges don't bind their last electrons, which only the basis holds in.", "water": "With outer waters, a water molecule's chemical potential is the step from (H₂O)₁₂ to (H₂O)₁₃, by the means of about 16 searches of each. Without them, it's that of one molecule in the continuum, at 55.34 mol/L.", "properties": "Charges, spins and Wiberg's bond orders are of ωB97M-V's orbitals in SMD, in intrinsic atomic orbitals that are built on the free atoms' Hartree–Fock orbitals. The frontier levels are that calculation's too, where the lowest empty one is often a diffuse state, and the dipole is about the centre of mass.", "tests": "Of 464 species that were searched again with twice the starts, 13 came out over 14 kJ/mol lower with outer waters, which is 2.5 powers of ten in a constant, and 13 as much higher. The largest fall was 25 kJ/mol. Of 925 searches of outer waters on ions that had several, 1 ended over 25 kJ/mol above their middle one, or the lower of two. Such a stray is left out, but wouldn't be noticed in a complex with a ligand, which nearly always has only one. In 189 reactions with no outer waters, ωB97M-V/def2-QZVPPD was 2.9 kJ/mol from the main method on average (4.2% of their free energies' mean size). In 189 reactions with no outer waters, ωB97M-V by Psi4 was 0.9 kJ/mol from the main method on average (1.3% of their free energies' mean size).", "runs": "The runs below include those on rival forms, whose warnings needn't apply to the forms that are used."}, "doubts": ["Some of these results are doubtful; see the notes after them."], "results": [{"model": "with 12 outer waters", "equation": "[Zn(H₂O)₆]²⁺ + C₇H₄O₃²⁻ ⇌ [Zn(C₇H₄O₃)(H₂O)₄] + 2 H₂O", "known_error": "Against 553 binding constants that were measured, or follow from measured constants, ωB97M-V's values with 12 outer waters were 2.5 powers of ten off on average (50% of their mean size), with a mean error of +1.8. The other methods' average misses were: PBE0-D3(BJ) 3.3, r²SCAN-D4 2.9, CCSD(T) 2.5 (on 131). Between like-charged cases that differ only in the ion or the ligand, the 2741 changes were off by 67% of their measured mean size, and 92% of the 1754 of a power of ten or more had the right sign. Within one oxidation state, the 2708 changes were off by 67% of their measured mean size, and 92% of the 1736 of a power of ten or more had the right sign. The check of ωB97M-V, whose marks were 2 powers of ten, 50% and 85%, was missed. For the 172 with a ligand that we class, like this one, as binding by two donors, the mean error was +2.3, with a standard deviation of 1.8. For the 77 with this case's charges, the mean error was +2.1, with a standard deviation of 2.1. For the 45 with this ion, the mean error was +2.7, with a standard deviation of 2.1. For the 8 with this ligand, the mean error was +1.3, with a standard deviation of 1.3.", "scatter": "Independent searches of one solute's outer waters scatter by about 6 kJ/mol, which here is a standard deviation of about 1.3 in the value.", "log₁₀ K of binding": {"ωB97M-V": 8.8, "PBE0-D3(BJ)": 9.5, "r²SCAN-D4": 8.9}, "agreement": "The 3 methods agree in sign, and span 0.7, or 8% of ωB97M-V's value. They share the structures and the model of the water, whose errors aren't in that spread."}, {"model": "with no outer waters", "equation": "[Zn(H₂O)₆]²⁺ + C₇H₄O₃²⁻ ⇌ [Zn(C₇H₄O₃)(H₂O)₄] + 2 H₂O", "known_error": "Against 553 binding constants that were measured, or follow from measured constants, ωB97M-V's values with no outer waters were 9.3 powers of ten off on average (185% of their mean size), with a mean error of +9.3. The other methods' average misses were: PBE0-D3(BJ) 10.0, r²SCAN-D4 10.1, LC-ωPBE-D3(BJ) 10.4, CCSD(T) 9.1 (on 188). Between like-charged cases that differ only in the ion or the ligand, the 2741 changes were off by 121% of their measured mean size, and 93% of the 1754 of a power of ten or more had the right sign. Within one oxidation state, the 2708 changes were off by 120% of their measured mean size, and 93% of the 1736 of a power of ten or more had the right sign. The check of ωB97M-V, whose marks were 2 powers of ten, 50% and 85%, was missed. For the 172 with a ligand that we class, like this one, as binding by two donors, the mean error was +9.8, with a standard deviation of 4.6. For the 77 with this case's charges, the mean error was +10.2, with a standard deviation of 3.4. For the 45 with this ion, the mean error was +8.0, with a standard deviation of 5.3. For the 8 with this ligand, the mean error was +15.1, with a standard deviation of 3.9.", "log₁₀ K of binding": {"ωB97M-V": 18.4, "PBE0-D3(BJ)": 18.4, "r²SCAN-D4": 18.5, "LC-ωPBE-D3(BJ)": 18.7}, "agreement": "The 4 methods agree in sign, and span 0.3, or 2% of ωB97M-V's value. They share the structures and the model of the water, whose errors aren't in that spread.", "in_another_continuum": {"ωB97M-V in C-PCM": 24.9}}], "free_energy's_parts_kJ_per_mol": {"ωB97M-V energy in a vacuum": -1546.4, "ωB97M-V SMD solvation": 1449.3, "B3LYP-D4 nuclear motion, with spin and symmetry": -7.7, "total with no outer waters": -104.8, "ωB97M-V change to the model with outer waters": 54.8, "total with 12 outer waters": -50.0}, "species": [{"species": "[Zn(H₂O)₆]²⁺", "spin": "singlet", "coordination_number": 6, "shape": "octahedral", "bonds_to_the_centre": [{"donor": "H₂O", "B3LYP-D4_lengths_Å": [2.12, 2.12, 2.121, 2.125, 2.128, 2.128], "ωB97M-V_bond_orders": [0.11, 0.11, 0.11, 0.11, 0.11, 0.11]}], "ωB97M-V_charges_e": {"Zn": 1.58, "H₂O, on average": 0.07}, "most_positive_proton": {"on": "O", "ωB97M-V_charge_e": 0.436, "B3LYP-D4_bond_length_Å": 0.971}, "ωB97M-V_levels_eV": {"highest filled": -12.048, "lowest empty": 0.319}, "ωB97M-V_dipole_D": 6.14, "ωB97M-V_SMD_solvation_energy_kJ_per_mol": -912.2, "B3LYP-D4_zero_point_energy_kJ_per_mol": 382.4, "B3LYP-D4_symmetric_stretch_of_the_bonds_to_the_centre_cm⁻¹": 347, "symmetry_number": 24, "searched": {"relaxations by the learned potential": 264, "constitutions ranked by DFT": 9, "forms that DFT began to relax": 6}, "other_forms": [{"form": "[Zn(H₂O)₅]²⁺", "spin": "singlet", "shape": "trigonal bipyramidal", "donors": {"H₂O": 5}, "free_energy_above_it_with_no_outer_waters_kJ_per_mol": {"ωB97M-V": 15.4, "PBE0-D3(BJ)": 12.4, "r²SCAN-D4": 18.5, "LC-ωPBE-D3(BJ)": 10.0}}], "its_clusters_with_outer_waters": [{"hydrogen_bonds_given_to_the_outer_waters": 12, "hydrogen_bonds_taken_from_them": 5, "ωB97M-V_charge_on_them_e": 0.56, "B3LYP-D4_bonds_to_the_centre_Å": {"H₂O": [2.102, 2.126, 2.15, 2.161, 2.169, 2.171]}, "ωB97M-V_chemical_potential_less_that_with_no_outer_waters_kJ_per_mol": -14.2}, {"hydrogen_bonds_given_to_the_outer_waters": 12, "hydrogen_bonds_taken_from_them": 5, "ωB97M-V_charge_on_them_e": 0.54, "B3LYP-D4_bonds_to_the_centre_Å": {"H₂O": [2.125, 2.137, 2.139, 2.141, 2.162, 2.184]}, "ωB97M-V_chemical_potential_less_that_with_no_outer_waters_kJ_per_mol": -15.3}, {"hydrogen_bonds_given_to_the_outer_waters": 11, "hydrogen_bonds_taken_from_them": 4, "ωB97M-V_charge_on_them_e": 0.56, "B3LYP-D4_bonds_to_the_centre_Å": {"H₂O": [2.119, 2.123, 2.126, 2.138, 2.162, 2.198]}, "ωB97M-V_chemical_potential_less_that_with_no_outer_waters_kJ_per_mol": -17.9}]}, {"species": "C₇H₄O₃²⁻", "spin": "singlet", "ωB97M-V_most_negative_donor's_charge_e": -0.87, "ωB97M-V_levels_eV": {"highest filled": -7.191, "lowest empty": 1.165}, "ωB97M-V_dipole_D": 13.85, "ωB97M-V_SMD_solvation_energy_kJ_per_mol": -875.1, "B3LYP-D4_zero_point_energy_kJ_per_mol": 245.5, "symmetry_number": 1, "searched": {"relaxations by the learned potential": 176, "constitutions ranked by DFT": 1, "forms that DFT began to relax": 2}, "its_clusters_with_outer_waters": [{"hydrogen_bonds_given_to_the_outer_waters": 0, "hydrogen_bonds_taken_from_them": 7, "ωB97M-V_charge_on_them_e": -0.63, "ωB97M-V_chemical_potential_less_that_with_no_outer_waters_kJ_per_mol": -45.5}, {"hydrogen_bonds_given_to_the_outer_waters": 0, "hydrogen_bonds_taken_from_them": 7, "ωB97M-V_charge_on_them_e": -0.59, "ωB97M-V_chemical_potential_less_that_with_no_outer_waters_kJ_per_mol": -43.6}, {"hydrogen_bonds_given_to_the_outer_waters": 0, "hydrogen_bonds_taken_from_them": 8, "ωB97M-V_charge_on_them_e": -0.63, "ωB97M-V_chemical_potential_less_that_with_no_outer_waters_kJ_per_mol": -55.2}]}, {"species": "[Zn(C₇H₄O₃)(H₂O)₄]", "spin": "singlet", "coordination_number": 6, "shape": "octahedral", "opposite_each_other": ["H₂O and H₂O", "H₂O and carboxyl O of C₇H₄O₃", "H₂O and phenolic O of C₇H₄O₃"], "bonds_to_the_centre": [{"donor": "phenolic O of C₇H₄O₃", "B3LYP-D4_lengths_Å": [1.988], "ωB97M-V_bond_orders": [0.16]}, {"donor": "carboxyl O of C₇H₄O₃", "B3LYP-D4_lengths_Å": [2.014], "ωB97M-V_bond_orders": [0.14]}, {"donor": "H₂O", "B3LYP-D4_lengths_Å": [2.168, 2.17, 2.207, 2.208], "ωB97M-V_bond_orders": [0.1, 0.1, 0.09, 0.09]}], "ωB97M-V_charges_e": {"Zn": 1.56, "C₇H₄O₃": -1.79, "H₂O, on average": 0.06}, "most_positive_proton": {"on": "O", "ωB97M-V_charge_e": 0.43, "B3LYP-D4_bond_length_Å": 0.971}, "ωB97M-V_levels_eV": {"highest filled": -7.892, "lowest empty": 0.452}, "ωB97M-V_dipole_D": 21.88, "ωB97M-V_SMD_solvation_energy_kJ_per_mol": -276.4, "B3LYP-D4_zero_point_energy_kJ_per_mol": 506.4, "symmetry_number": 1, "searched": {"relaxations by the learned potential": 220, "constitutions ranked by DFT": 32, "forms that DFT began to relax": 9}, "other_forms": [{"form": "[Zn(C₇H₄O₃)(H₂O)₃]", "spin": "singlet", "shape": "trigonal bipyramidal", "donors": {"phenolic O of C₇H₄O₃": 1, "carboxyl O of C₇H₄O₃": 1, "H₂O": 3}, "free_energy_above_it_with_no_outer_waters_kJ_per_mol": {"ωB97M-V": -1.1, "PBE0-D3(BJ)": -5.9, "r²SCAN-D4": 0.3, "LC-ωPBE-D3(BJ)": -7.4}}, {"form": "[Zn(C₇H₅O₃)(OH)(H₂O)₃]", "spin": "singlet", "shape": "trigonal bipyramidal", "donors": {"carboxyl O of C₇H₅O₃": 1, "H₂O": 3, "OH": 1}, "the_ligands'_movable_protons_are_on": {"phenolic O": 1}, "free_energy_above_it_with_no_outer_waters_kJ_per_mol": {"ωB97M-V": 10.8, "PBE0-D3(BJ)": 3.4, "r²SCAN-D4": 7.6, "LC-ωPBE-D3(BJ)": 6.0}}], "B3LYP-D4_harmonic_wavenumbers_cm⁻¹": "23 37 49 74 80 87 91 98 106 115 122 126 127 135 143 184 199 213 243 256 283 305 313 386 394 399 413 419 431 470 502 523 532 536 549 582 618 669 726 780 822 837 885 892 991 1014 1056 1106 1144 1158 1252 1284 1362 1385 1474 1490 1551 1573 1576 1579 1580 1592 1648 3166 3180 3190 3206 3751 3753 3754 3755 3828 3830 3830 3832", "B3LYP-D4_atoms_Å": "Zn 0.000 0.000 0.000; O 1.771 0.649 -0.627; C 2.098 0.657 -1.903; C 3.060 1.614 -2.336; C 3.475 1.703 -3.657; C 2.951 0.827 -4.623; C 2.025 -0.128 -4.223; C 1.574 -0.245 -2.890; C 0.586 -1.341 -2.602; O -0.091 -1.334 -1.506; O 0.424 -2.253 -3.449; H 3.464 2.292 -1.580; H 4.211 2.460 -3.942; H 3.267 0.892 -5.667; H 1.615 -0.821 -4.960; O -1.137 1.522 -1.126; O 0.785 -1.516 1.399; O -1.927 -0.645 0.757; O 0.035 1.419 1.641; H -1.771 2.030 -0.595; H -1.666 1.119 -1.832; H 1.318 -1.128 2.112; H 1.383 -2.134 0.947; H -1.845 -1.202 1.548; H -2.521 0.079 1.016; H -0.194 1.046 2.508; H 0.914 1.815 1.758", "forms_compared_with_outer_waters": {"about": "Each is from its own search, and as DFT left it. Their free energies are by ωB97M-V and the learned potential's vibrations, and are unsure by about 10 kJ/mol. ", "forms": [{"form": "[Zn(C₇H₄O₃)(H₂O)₄]", "spin": "singlet", "shape": "octahedral", "donors": {"phenolic O of C₇H₄O₃": 1, "carboxyl O of C₇H₄O₃": 1, "H₂O": 4}, "free_energy_kJ_per_mol": 0}, {"form": "[Zn(C₇H₅O₃)(OH)(H₂O)₃]", "spin": "singlet", "shape": "trigonal bipyramidal", "donors": {"carboxyl O of C₇H₅O₃": 1, "H₂O": 3, "OH": 1}, "the_ligands'_movable_protons_are_on": {"phenolic O": 1}, "free_energy_kJ_per_mol": 0}]}, "its_clusters_with_outer_waters": [{"hydrogen_bonds_given_to_the_outer_waters": 8, "hydrogen_bonds_taken_from_them": 7, "ωB97M-V_charge_on_them_e": 0.02, "B3LYP-D4_bonds_to_the_centre_Å": {"phenolic O of C₇H₄O₃": [2.048], "carboxyl O of C₇H₄O₃": [2.066], "H₂O": [2.132, 2.157, 2.195, 2.229]}, "ωB97M-V_chemical_potential_less_that_with_no_outer_waters_kJ_per_mol": -27.2}], "the_first_cluster's_B3LYP-D4_atoms_Å": "Zn 0.000 0.000 0.000; O 1.734 0.635 -0.886; C 1.766 1.050 -2.148; C 2.698 2.059 -2.496; C 2.801 2.544 -3.794; C 1.977 2.033 -4.809; C 1.070 1.029 -4.492; C 0.937 0.518 -3.183; C -0.050 -0.584 -2.978; O -0.426 -0.918 -1.801; O -0.505 -1.185 -3.994; H 3.339 2.455 -1.705; H 3.529 3.329 -4.019; H 2.048 2.414 -5.830; H 0.428 0.614 -5.270; O -1.119 1.769 -0.661; O 0.901 -1.891 0.764; O -1.814 -0.609 0.940; O 0.522 0.940 1.870; H -1.258 2.346 0.126; H -2.013 1.441 -0.900; H 1.861 -1.843 0.522; H 0.543 -2.646 0.249; H -2.022 -1.575 0.906; H -2.548 -0.188 0.438; H 0.541 0.241 2.571; H 1.439 1.311 1.804; O -0.435 -3.522 -1.053; H -0.520 -2.631 -1.472; H -0.480 -4.166 -1.801; O -3.573 0.457 -0.927; H -3.786 -0.464 -1.247; H -4.424 0.873 -0.722; O 3.387 -1.374 -0.204; H 4.035 -1.046 0.437; H 2.902 -0.567 -0.519; O -4.043 -2.118 -1.571; H -3.631 -2.562 -0.800; H -3.514 -2.427 -2.351; O -0.697 -5.006 -3.321; H -0.609 -5.976 -3.462; H -0.065 -4.566 -3.938; O -1.206 3.074 1.769; H -0.614 2.324 2.011; H -2.031 2.910 2.250; O 0.859 -3.391 -4.942; H 0.441 -2.555 -4.630; H 1.790 -3.316 -4.684; O 0.590 -1.301 3.428; H -0.285 -1.546 3.766; H 0.654 -1.730 2.543; O -2.583 -2.922 -3.738; H -1.848 -2.259 -3.808; H -2.109 -3.765 -3.581; O -2.531 -3.202 0.556; H -1.759 -3.489 -0.004; H -2.664 -3.888 1.226; O -0.462 -7.745 -3.714; H -0.294 -8.230 -2.891; H -1.276 -8.139 -4.066; O 2.904 1.961 1.122; H 2.598 1.519 0.283; H 3.700 1.477 1.389"}], "notes_on_the_results": {"doubts": ["[Zn(C₇H₄O₃)(H₂O)₄]: In a cluster with outer waters: It has an imaginary wavenumber of 114i cm⁻¹, which was counted as real, so it may not be a minimum."]}, "run_times": ["a search by a learned potential (OrbMol-v2, with a cheap continuum), with single points by B3LYP-D4 in C-PCM water in PySCF, 3 runs (3 to 22 atoms): 18 to 226 s each on 8 vCPUs (AMD EPYC).", "relaxation of the likeliest forms by B3LYP-D4 in C-PCM water, in PySCF, 2 runs (14 to 19 atoms): 64 to 412 s each on 8 vCPUs (AMD EPYC).", "a search by a learned potential (OrbMol-v2, with a cheap continuum), with single points and forces by B3LYP-D4 in C-PCM water in PySCF (19 atoms): 164 s on 8 vCPUs (AMD EPYC).", "relaxation of the likeliest forms by B3LYP-D4 in C-PCM water, in PySCF (3 atoms): 17 s on 4 vCPUs (AMD EPYC).", "vibrations by B3LYP-D4 in C-PCM water, in PySCF, 2 runs (3 to 14 atoms): 5 to 431 s each on 4 vCPUs (AMD EPYC, Intel Xeon).", "def2-TZVPD single points in PySCF, in four functionals in SMD water, and in ωB97M-V also in C-PCM and a vacuum, 5 runs (3 to 19 atoms): 11 to 343 s each on 4 vCPUs (AMD EPYC, Intel Xeon).", "vibrations by B3LYP-D4 in C-PCM water, in PySCF, 5 runs (16 to 27 atoms): 155 to 2,102 s each on 16 vCPUs (AMD EPYC, Intel Xeon).", "a search of outer waters by a learned potential (OrbMol-v2, with a cheap continuum), 8 runs (50 to 63 atoms): 556 to 1,550 s each on 32 vCPUs (AMD EPYC, Intel Xeon).", "relaxation with outer waters by B3LYP-D4 in C-PCM water, in PySCF, 6 runs (50 to 55 atoms): 696 to 756 s each on 16 vCPUs (AMD EPYC, Intel Xeon).", "vibrations with outer waters by B3LYP-D4 in C-PCM water, in PySCF, 16 runs (50 to 63 atoms): 1,263 to 4,491 s each on 32 vCPUs (AMD EPYC, Intel Xeon).", "def2-TZVPD single points in PySCF, in three functionals in SMD water, 6 runs (50 to 55 atoms): 992 to 1,303 s each on 16 vCPUs (AMD EPYC, Intel Xeon).", "a search by a learned potential (OrbMol-v2, with a cheap continuum), with single points and forces by B3LYP-D4 in C-PCM water in PySCF (30 atoms): 1,082 s on 16 vCPUs (AMD EPYC).", "relaxation of the likeliest forms by B3LYP-D4 in C-PCM water, in PySCF (30 atoms): 1,072 s on 16 vCPUs (AMD EPYC).", "def2-TZVPD single points in PySCF, in four functionals in SMD water, and in ωB97M-V also in C-PCM and a vacuum, 4 runs (24 to 30 atoms): 663 to 968 s each on 8 vCPUs (AMD EPYC, Intel Xeon).", "relaxation with outer waters by B3LYP-D4 in C-PCM water, in PySCF, 2 runs (63 atoms): 1,150 to 1,980 s each on 32 vCPUs (AMD EPYC).", "def2-TZVPD single points in PySCF, in three functionals in SMD water, 2 runs (63 atoms): 1,510 to 1,665 s each on 32 vCPUs (AMD EPYC, Intel Xeon)."]}